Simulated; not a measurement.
{"formula": "Cs3Hg2F9", "space_group": "P-3m1", "property": "orbital make-up of the electronic states", "method": {"name": "r²SCAN, with Löwdin's projections of the states", "program": "our DFT code", "known_error": "In our tests on 61 crystals, our DFT code and VASP agreed within 0.05 eV on a centre and 1 point on a share nine times in ten, but another choice of orbitals often changes a share by 10 to 60% of itself, and typically moves a centre by 0.1 eV, or by 0.3 for an early metal's d and 0.7 for a metal's p."}, "notes": ["Our DFT code projects the states on free atoms' orbitals, made orthogonal by Löwdin's method, and our own script averages over energy, so counts and shares are approximate.", "A shell's centre is the mean energy of the middle 80% of its filled states, over all its element's atoms, and its marks are the means around their 10% and 90% points. Its count includes its share of the bonds, so a formally empty shell has one too.", "What a shell has below the lowest energy that is counted, as in the 2s bands of N, O and F, is left out, so its count can be short.", "Energies are from the valence-band top, and states are counted down to −12 eV, or −17 for Cs 5p and Hg 5d. A shell may have gaps between its marks, so its centre is a mean and needn't be a level. Weight in a distant band can pull a mark far out, and the centre too.", "The shares of the highest filled and the lowest empty state are means over any states that are degenerate with them. Those within 0.3 eV can differ, since a flatter band nearby can outweigh that state.", "The rest of the states lies in shells that aren't named, such as most elements' outer s, or in no orbital, as between the atoms. Most metals' empty p shells aren't projected on, so their neighbours' counts and shares take in part of that weight.", "The empty d shell of Cs isn't projected on, so the other atoms' shares take in part of that weight.", "These states are calculated without spin–orbit coupling, which would split Cs 5p and Hg 5d.", "The remaining notes are on the crystal's structure and ground state.", "r²SCAN can choose the wrong magnetic order, or give one to a crystal that really has none."], "caution": "The crystal's structure or ground state is in some doubt; see the notes after the results.", "values": {"filled_shells": {"Cs 5p": {"electrons_per_atom": 6.0, "centre_eV": -5.26, "lower_mark_eV": -5.9, "upper_mark_eV": -4.4}, "Hg 5d": {"electrons_per_atom": 9.6, "centre_eV": -5.19, "lower_mark_eV": -6.6, "upper_mark_eV": -1.6}, "F 2p": {"electrons_per_atom": 5.7, "centre_eV": -2.24, "lower_mark_eV": -5.1, "upper_mark_eV": -1.0}}, "shares_within_0.3_eV_of_the_valence_band_top_percent": {"F 2p": 70, "Hg 5d": 28, "the rest": 2}, "shares_within_0.3_eV_of_the_conduction_band_bottom_percent": {"F 2p": 69, "Hg 5d": 30, "the rest": 1}, "shares_of_the_highest_filled_state_percent": {"F 2p": 69, "Hg 5d": 29, "the rest": 2}, "shares_of_the_lowest_empty_state_percent": {"F 2p": 68, "Hg 5d": 30, "the rest": 2}}, "structure": {"cell": {"a": 6.381, "c": 8.063}, "sites": [["Cs", "1a", 0, 0, 0], ["Cs", "2d", "1/3", "2/3", 0.3657], ["Hg", "2d", "1/3", "2/3", 0.8455], ["F", "3e", 0.5, 0, 0], ["F", "6i", 0.1747, 0.8253, 0.6976]], "relaxed_in": "r²SCAN", "starting_structure": "a calculated one from the Alexandria database"}, "ground_state": {"method": "r²SCAN", "program": "our DFT code", "energy_above_hull_meV_per_atom": 34, "magnetic_order": "antiferromagnetic"}, "notes_on_the_results": {"notes": ["The highest energy at which Cs 5p holds most of the states is −4.82 eV, with no empty range between that and the next filled states.", "The remaining notes are on the crystal's structure and ground state.", "In its magnetic order, a distortion strains the crystal by up to 1.4% and shifts atoms by up to 0.02 Å, which is averaged out in the structure that is given.", "In r²SCAN, a gap as narrow as this crystal's is often half the real one, or less."]}, "run_times": {"this_property": ["Our DFT code, r²SCAN single point with density of states (28 atoms, 60 k-points, 315-point k-mesh for the density of states, spin-polarised): 3.9 min on 16 vCPUs (Intel Xeon)."]}}